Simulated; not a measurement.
{"formula": "TlLa3O6", "space_group": "Cmc2_1", "property": "Bader charges", "method": {"name": "r²SCAN, with Bader's analysis of the density", "program": "our DFT code", "known_error": "In our tests on over 100 crystals, our DFT code's and VASP's mean charges of an element differed by 0.01 e in the median, and by about 0.3 e at most, in perchlorates, where our DFT code's match a calculation with all the electrons."}, "notes": ["Sites are numbered by element in the order of the structure's list, and are given only where an element's atoms differ by 0.05 e or more.", "A Bader charge is not an oxidation state: in a salt it's usually smaller, and in an alloy it also counts how the atoms share the space.", "Our own script averages the atoms' charges, and gives any maximum of the density on a bond between two like atoms of a non-metal or metalloid to those atoms.", "The values leave out spin–orbit coupling.", "The remaining notes are on the crystal's structure and ground state.", "The gap in r²SCAN is typically 20 to 30% too narrow, by our tests."], "structure": {"cell": {"a": 9.492, "b": 11.925, "c": 5.889}, "sites": [["Tl", "4a", 0, 0.1786, 0], ["La", "4a", 0, 0.3975, 0.4349], ["La", "8b", 0.1982, 0.1077, 0.483], ["O", "4a", 0, 0.0258, 0.1968], ["O", "4a", 0, 0.2198, 0.6543], ["O", "8b", 0.1595, 0.4855, 0.7106], ["O", "8b", 0.1617, 0.2645, 0.2049]], "relaxed_in": "r²SCAN", "starting_structure": "a calculated one from the Open Quantum Materials Database"}, "values": {"mean_charges_e": {"Tl": 1.38, "La": 2.14, "O": -1.3}, "charges_of_unlike_sites_e": {"O1": -1.25, "O2": -1.21, "O3": -1.38, "O4": -1.29}, "mean_basin_volumes_Å3": {"Tl": 19.8, "La": 18.8, "O": 15.1}}, "ground_state": {"method": "r²SCAN", "program": "our DFT code", "energy_above_hull_meV_per_atom": 0, "magnetic_order": "none"}, "run_times": {"this_property": ["Our DFT code, r²SCAN single point with Bader charges (20 atoms, 120 k-points): 79 s on 4 vCPUs (Intel Xeon)."]}}